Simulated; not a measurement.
{"material": "amorphous SiO₂/largely crystalline HfO₂ with an oxide layer of Sn, at 10.9×10¹⁴ cations/cm²", "family": "thinner and thicker dipole layers between amorphous silica and largely crystalline hafnia", "design": {"dopant": "Sn", "codopant": null, "share": 50, "cations": 12}, "added_cations_1e14_per_cm2": {"Sn": 10.88}, "method": "Learned potentials made this structure. NEP89 quenched the two films, and PET-MAD relaxed them, and then, with every mass set to 25 u, melted the middle of the stack at 5000 K, held it at 3200 K for 4.5 ps, cooled it to 1400 K in 9 ps and then to 100 K, and relaxed it. r²SCAN at 500 eV (PAW, Γ point, dipole correction) then relaxed it for up to 12 steps, towards 0.12 eV/Å. Atoms tagged 0 stayed where the potentials put them, and those tagged 2 moved as one body. The undoped stacks' and crystalline oxides' values were calculated beforehand in the DFT code, with the same PAW files. A threshold shift is the vacuum step of a blank, which is the same stack with a layer of HfO₂, less this stack's. The blank's layer has as many cations as this one. What HSE06 adds to the blank is taken from a blank with eight. No cell was tested for whether bonds still join the silica to the hafnia.", "check_against_measurements": "At this dose the method failed its check. With La, Al and Y, mean shifts from the blank were 0.37 V off, where predicting no shift gives 0.29, though the three came out in the measured order. From the stack with no layer, which wasn't the check's zero, they were 0.20 V off. The measured values were interpolated or scaled from other doses, and the other elements and quantities are unchecked at this one. No measured shift was compared for Sn.", "limits": "There is no silicon channel, gate metal or fixed charge, and the layer was put at the interface by hand. The potentials have no explicit long-range electrostatics. PET-MAD's energies favour large dipoles more than r²SCAN's do, so it probably exaggerates differences between layers. The slab's free faces can set its gap. The melt's height is fixed by an assumed volume for each oxide, which the added thickness mostly repeats.", "note": "This is one small glass. Its step scatters from glass to glass by 0.6 to 1.2 V, depending on the layer, so only the mean of many is a prediction. A state's shares are as the DFT code divides it among the atoms, and another division would give other shares.", "zero_of_the_shifts": "The blank only adds HfO₂ to HfO₂, which should shift nothing, yet its vacuum step lies 0.41 ± 0.05 V from that of the stack with no layer, for an unknown cause. So the zero of these shifts is unsure by about that much, and those from the blank were mostly more negative than the measured ones.", "threshold_shift_of_all_cells_V": {"mean": 0.073, "standard_error": 0.07, "cells": 122, "mean_from_the_stack_with_no_layer": 0.473}, "r2SCAN": {"vacuum_step_hafnia_less_silica_eV": -1.031, "slab_gap_eV": 1.763, "highest_filled_state_shares": {"O": 0.96, "Si": 0.0, "Hf": 0.04, "Sn": 0.0}, "lowest_empty_state_shares": {"O": 0.59, "Si": 0.01, "Hf": 0.03, "Sn": 0.37}, "threshold_shift_V": -0.9, "largest_force_left_eV_per_angstrom": 0.064, "dopants": {"Sn": {"effective_coordination_number": 4.85, "oxygen_bond_angstrom": 2.021, "share_of_its_oxygens_on_Si": 0.11, "share_of_its_oxygens_on_Hf": 0.71}}, "Si_O_Si_bridges": 45, "oxygens_on_one_Si": 6, "O_O_bonds": 0}, "structure_from_the_learned_potentials": {"cell_angstrom": [10.5, 10.5, 31.0], "elements": "O O O Si O Si O Si O O O Si Si O Si O Si O O Si O O O Si Si O O O Si Si O Si O Si O Si O Si O Si O O Si O Si O O O O Si O O O O O O O O O O Si O Si O Si O O O O O Si O O O O O Hf O Hf Hf Hf Hf O O O O Hf O O Hf O O Hf O O Hf O O Hf O O O Hf O O O O Hf O Hf Hf O O O Hf O Hf O Hf O Hf O O Hf O O O O O O O O O O Hf Hf O Hf O Hf O O Hf O O O O O Sn O O Sn O O O O O Sn O Sn O O O Sn Sn O O O Sn O Sn O Sn Sn Sn O O Sn O O", "tags": "000101100101110000010110110111000110101010011011010010101100001101010001111121112211212122222212221121112121221222111212111222212112112122122112111111111111111111111111111111111111", "positions_angstrom": [[5.747, 2.725, 7.78], [1.735, 3.892, 5.811], [0.318, 4.396, 7.958], [6.258, 3.088, 9.259], [6.294, 5.914, 7.64], [4.664, 3.658, 11.745], [1.064, 4.371, 12.751], [0.259, 4.372, 6.33], [9.318, 0.576, 5.549], [5.437, 6.843, 17.618], [5.131, 6.697, 5.544], [9.522, 8.742, 11.233], [0.525, 4.919, 9.489], [1.372, 3.748, 10.234], [8.843, 1.992, 6.21], [10.344, 5.91, 5.927], [7.461, 5.685, 8.742], [9.013, 8.357, 6.189], [1.593, 8.544, 7.913], [6.515, 9.04, 11.224], [6.5, 4.325, 5.589], [5.527, 8.836, 9.97], [9.915, 9.981, 12.25], [5.953, 2.95, 6.191], [1.484, 7.942, 9.41], [6.264, 7.918, 12.359], [3.918, 0.04, 8.776], [1.954, 6.533, 13.768], [1.058, 5.21, 14.133], [4.166, 8.935, 9.141], [9.634, 3.344, 5.72], [9.035, 6.769, 6.391], [1.346, 0.962, 8.582], [1.583, 3.228, 11.762], [5.813, 2.618, 12.36], [6.416, 5.857, 6.01], [0.229, 8.616, 10.166], [2.049, 9.017, 6.431], [6.823, 1.808, 10.053], [10.226, 0.905, 8.613], [7.458, 6.322, 10.249], [4.352, 7.884, 7.883], [3.193, 3.701, 6.539], [1.335, 6.334, 9.414], [8.631, 5.938, 11.369], [0.735, 9.336, 5.573], [2.915, 8.392, 10.053], [9.721, 5.141, 10.441], [9.304, 1.963, 7.779], [6.824, 1.528, 11.651], [8.743, 6.346, 7.964], [9.842, 10.011, 7.886], [10.044, 5.561, 14.56], [4.4, 3.028, 5.626], [8.047, 9.069, 10.645], [3.531, 5.275, 7.02], [5.055, 3.742, 10.148], [3.696, 10.46, 16.744], [7.236, 1.981, 5.875], [2.794, 10.474, 6.538], [9.833, 9.723, 6.286], [7.792, 6.409, 5.436], [9.813, 1.052, 11.73], [8.363, 1.653, 12.244], [3.943, 6.858, 6.646], [9.73, 0.988, 10.124], [7.516, 4.09, 9.059], [9.362, 7.3, 11.959], [2.828, 7.73, 5.833], [3.059, 2.506, 7.661], [2.815, 0.906, 7.891], [6.271, 0.026, 11.838], [0.777, 1.675, 19.99], [3.834, 1.772, 19.061], [6.173, 5.442, 14.78], [2.382, 8.947, 19.183], [0.563, 5.593, 25.134], [0.615, 10.311, 17.983], [0.885, 8.21, 17.807], [0.659, 3.605, 21.138], [2.314, 8.257, 24.029], [7.562, 5.594, 25.134], [9.854, 3.396, 17.299], [8.159, 5.358, 17.004], [7.563, 6.846, 23.55], [9.237, 8.332, 17.321], [9.312, 8.257, 24.032], [5.672, 8.359, 21.796], [7.56, 4.122, 23.746], [5.809, 3.006, 24.036], [0.561, 9.372, 23.746], [9.311, 4.446, 25.561], [7.564, 0.341, 25.14], [7.56, 1.595, 23.558], [0.505, 6.094, 17.411], [0.562, 0.34, 25.14], [5.817, 9.694, 25.561], [2.312, 4.443, 25.563], [9.619, 5.578, 18.914], [2.56, 3.092, 21.886], [7.565, 9.374, 23.743], [5.79, 0.2, 14.408], [6.719, 0.037, 18.908], [5.734, 3.908, 17.872], [5.807, 1.638, 25.512], [4.278, 4.066, 20.263], [2.31, 6.886, 25.501], [2.292, 0.483, 19.149], [5.812, 6.888, 25.504], [4.061, 5.593, 25.132], [8.115, 5.104, 14.712], [4.059, 4.12, 23.744], [9.31, 9.692, 25.564], [9.314, 1.636, 25.512], [3.888, 8.742, 20.796], [9.293, 8.029, 21.921], [3.734, 5.221, 21.773], [2.309, 1.633, 25.514], [4.159, 2.595, 17.246], [5.809, 4.448, 25.558], [4.421, 2.002, 21.05], [3.293, 0.218, 20.971], [1.809, 5.425, 21.571], [2.31, 3.003, 24.039], [0.562, 6.845, 23.548], [4.062, 6.846, 23.548], [2.314, 9.691, 25.559], [5.887, 3.162, 21.981], [9.314, 6.886, 25.506], [9.277, 3.066, 21.889], [2.26, 8.118, 21.879], [0.562, 1.593, 23.557], [4.95, 9.343, 19.089], [7.918, 6.766, 19.234], [9.31, 3.005, 24.037], [0.523, 7.07, 21.452], [4.059, 1.594, 23.556], [5.815, 8.257, 24.029], [7.672, 9.274, 19.96], [4.064, 0.34, 25.139], [4.067, 9.373, 23.745], [6.05, 1.17, 20.326], [7.476, 7.639, 21.096], [0.562, 4.12, 23.746], [9.754, 5.417, 21.026], [6.565, 9.168, 17.049], [3.189, 2.941, 11.937], [0.164, 7.356, 19.513], [4.696, 5.388, 18.788], [7.7, 3.057, 15.519], [7.901, 7.319, 15.172], [7.092, 1.115, 15.492], [0.634, 8.559, 15.586], [3.316, 4.496, 17.619], [2.589, 9.904, 13.886], [8.037, 5.176, 12.66], [8.337, 1.356, 18.135], [4.54, 8.674, 17.21], [1.815, 2.211, 17.473], [7.62, 4.102, 21.381], [6.056, 1.508, 17.176], [0.637, 1.915, 12.099], [4.62, 5.15, 12.356], [1.335, 4.248, 17.209], [2.426, 8.114, 14.77], [4.002, 6.64, 20.234], [8.227, 3.95, 19.427], [1.726, 4.317, 15.294], [3.889, 0.51, 14.789], [6.518, 5.728, 21.212], [7.449, 7.296, 17.316], [4.438, 7.87, 14.765], [5.35, 6.604, 13.489], [7.663, 3.35, 17.587], [9.213, 8.792, 15.36], [8.784, 0.183, 15.165], [0.768, 4.27, 19.277], [10.33, 1.642, 18.161], [2.732, 7.818, 16.806], [3.958, 2.371, 15.304]]}, "structure_after_r2SCAN": {"cell_angstrom": [10.5, 10.5, 31.0], "elements": "O O O Si O Si O Si O O O Si Si O Si O Si O O Si O O O Si Si O O O Si Si O Si O Si O Si O Si O Si O O Si O Si O O O O Si O O O O O O O O O O Si O Si O Si O O O O O Si O O O O O Hf O Hf Hf Hf Hf O O O O Hf O O Hf O O Hf O O Hf O O Hf O O O Hf O O O O Hf O Hf Hf O O O Hf O Hf O Hf O Hf O O Hf O O O O O O O O O O Hf Hf O Hf O Hf O O Hf O O O O O Sn O O Sn O O O O O Sn O Sn O O O Sn Sn O O O Sn O Sn O Sn Sn Sn O O Sn O O", "tags": "000101100101110000010110110111000110101010011011010010101100001101010001111121112211212122222212221121112121221222111212111222212112112122122112111111111111111111111111111111111111", "positions_angstrom": [[5.747, 2.725, 7.78], [1.735, 3.892, 5.811], [0.318, 4.396, 7.958], [6.277, 3.073, 9.254], [6.294, 5.914, 7.64], [4.713, 3.62, 11.746], [1.25, 4.531, 12.615], [0.259, 4.372, 6.33], [9.318, 0.576, 5.549], [5.891, 7.092, 17.408], [5.131, 6.697, 5.544], [9.593, 8.784, 11.182], [0.591, 4.922, 9.463], [1.429, 3.725, 10.178], [8.843, 1.992, 6.21], [10.344, 5.91, 5.927], [7.461, 5.685, 8.742], [9.013, 8.357, 6.189], [1.593, 8.544, 7.913], [6.604, 9.021, 11.119], [6.5, 4.325, 5.589], [5.606, 8.826, 9.876], [9.983, 9.998, 12.248], [5.953, 2.95, 6.191], [1.551, 7.944, 9.408], [6.445, 7.861, 12.216], [3.918, 0.04, 8.776], [2.214, 6.82, 13.45], [1.379, 5.487, 13.916], [4.204, 8.943, 9.124], [9.634, 3.344, 5.72], [9.035, 6.769, 6.391], [1.346, 0.962, 8.582], [1.644, 3.27, 11.722], [5.82, 2.536, 12.342], [6.416, 5.857, 6.01], [0.318, 8.663, 10.153], [2.049, 9.017, 6.431], [6.869, 1.799, 10.04], [10.226, 0.905, 8.613], [7.503, 6.339, 10.231], [4.352, 7.884, 7.883], [3.193, 3.701, 6.539], [1.399, 6.336, 9.405], [8.719, 5.978, 11.3], [0.735, 9.336, 5.573], [2.976, 8.39, 10.057], [9.782, 5.148, 10.395], [9.304, 1.963, 7.779], [6.849, 1.476, 11.629], [8.743, 6.346, 7.964], [9.842, 10.011, 7.886], [10.378, 5.832, 14.384], [4.4, 3.028, 5.626], [8.14, 9.13, 10.562], [3.531, 5.275, 7.02], [5.084, 3.722, 10.151], [4.172, 10.703, 16.491], [7.236, 1.981, 5.875], [2.794, 10.474, 6.538], [9.833, 9.723, 6.286], [7.792, 6.409, 5.436], [9.856, 1.084, 11.741], [8.379, 1.618, 12.25], [3.943, 6.858, 6.646], [9.772, 1.0, 10.139], [7.516, 4.09, 9.059], [9.433, 7.34, 11.888], [2.828, 7.73, 5.833], [3.059, 2.506, 7.661], [2.815, 0.906, 7.891], [6.277, -0.021, 11.751], [1.256, 1.921, 19.709], [4.281, 2.004, 18.815], [6.524, 5.583, 14.776], [2.862, 9.155, 18.94], [1.083, 5.793, 24.87], [1.106, 10.545, 17.735], [1.336, 8.446, 17.575], [1.17, 3.81, 20.877], [2.834, 8.457, 23.765], [8.082, 5.794, 24.87], [10.326, 3.64, 17.066], [8.601, 5.573, 16.824], [8.083, 7.046, 23.286], [9.69, 8.554, 17.067], [9.832, 8.457, 23.768], [6.184, 8.567, 21.553], [8.08, 4.322, 23.482], [6.329, 3.206, 23.772], [1.081, 9.572, 23.482], [9.83, 4.646, 25.297], [8.083, 0.541, 24.876], [8.08, 1.795, 23.294], [0.967, 6.338, 17.153], [1.082, 0.54, 24.876], [6.336, 9.894, 25.297], [2.832, 4.644, 25.3], [10.097, 5.799, 18.666], [3.065, 3.295, 21.624], [8.085, 9.574, 23.479], [6.272, 0.405, 14.248], [7.222, 0.24, 18.678], [6.217, 4.127, 17.652], [6.327, 1.838, 25.248], [4.772, 4.291, 20.022], [2.83, 7.086, 25.238], [2.779, 0.681, 18.933], [6.332, 7.089, 25.24], [4.581, 5.793, 24.868], [8.478, 5.283, 14.612], [4.578, 4.32, 23.48], [9.83, 9.892, 25.3], [9.833, 1.836, 25.248], [4.405, 8.961, 20.579], [9.816, 8.238, 21.662], [4.234, 5.447, 21.538], [2.829, 1.834, 25.251], [4.635, 2.824, 17.01], [6.329, 4.648, 25.294], [4.913, 2.226, 20.804], [3.779, 0.434, 20.728], [2.316, 5.633, 21.312], [2.83, 3.203, 23.775], [1.082, 7.045, 23.285], [4.582, 7.046, 23.284], [2.834, 9.891, 25.295], [6.406, 3.37, 21.71], [9.834, 7.087, 25.242], [9.799, 3.279, 21.63], [2.771, 8.326, 21.618], [1.082, 1.793, 23.293], [5.408, 9.59, 18.852], [8.403, 6.987, 19.006], [9.83, 3.205, 23.774], [1.035, 7.278, 21.195], [4.579, 1.794, 23.293], [6.335, 8.457, 23.766], [8.144, 9.463, 19.72], [4.584, 0.541, 24.875], [4.586, 9.573, 23.481], [6.517, 1.359, 20.072], [7.987, 7.839, 20.882], [1.082, 4.32, 23.483], [10.237, 5.626, 20.772], [7.013, 9.406, 16.823], [3.231, 2.92, 11.926], [0.646, 7.574, 19.262], [5.184, 5.608, 18.553], [8.177, 3.249, 15.334], [8.269, 7.536, 14.981], [7.584, 1.298, 15.325], [1.066, 8.826, 15.321], [3.81, 4.734, 17.368], [3.092, 10.113, 13.638], [8.18, 5.201, 12.596], [8.848, 1.559, 17.876], [4.975, 8.91, 16.992], [2.287, 2.472, 17.163], [8.142, 4.323, 21.157], [6.532, 1.748, 16.978], [0.634, 2.016, 12.123], [4.752, 5.092, 12.401], [1.822, 4.508, 16.969], [2.835, 8.332, 14.511], [4.5, 6.866, 19.994], [8.722, 4.148, 19.21], [2.175, 4.674, 15.053], [4.36, 0.758, 14.533], [7.028, 5.938, 20.975], [7.898, 7.535, 17.117], [4.797, 7.958, 14.552], [5.613, 6.558, 13.403], [8.133, 3.544, 17.4], [9.642, 8.963, 15.094], [9.273, 0.381, 15.004], [1.276, 4.528, 19.027], [10.847, 1.879, 17.867], [3.158, 8.092, 16.558], [4.416, 2.61, 15.061]]}, "run_times": ["melt and quench of 2 cells with the learned potential PET-MAD, 64 runs (180 atoms): 2,368 to 6,278 s each on 4 vCPUs (AMD EPYC, Intel Xeon).", "r²SCAN relaxation, 126 runs (180 atoms): 95 to 953 s each on 16 vCPUs (AMD EPYC, Intel Xeon).", "HSE06 single point, 4 runs (180 atoms): 495 to 912 s each on 16 vCPUs (AMD EPYC, Intel Xeon)."]}